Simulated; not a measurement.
{"formula": "Ag6SiO4(SO4)", "space_group": "I4_1/amd", "property": "Seebeck coefficient against doping and temperature", "of": {"carriers": "holes"}, "method": {"name": "Boltzmann equation at a constant relaxation time, on HSE06's bands with spin–orbit coupling, as our own script fitted them to its levels and r²SCAN's", "program": "The DFT code and BoltzTraP2 26.3.1", "known_error": "In our tests on five undoped semimetals at 300 K, it had the wrong sign in two, and missed the measured coefficients by 8 to 79 μV/K, while it gave another, Fe₂VAl, a false gap of about 1 eV. In later tests with the DFT code on ScAs and WSi₂, whose bands overlap by over 1 eV, it had the right signs, and missed their small coefficients by up to 7 μV/K. In our tests on 16 doped crystals with gaps under 1 eV in r²SCAN, it missed 66 measured coefficients by 20 μV/K in the median, and nine in ten by under 70. Our checks add no k-points between the lines that a note describes, so a value can occasionally be off by several times what they show, above all where many bands cross near an edge, as in a supercell."}, "notes": ["Each mass is that of one parabolic band with as many holes and the same conductivity or Seebeck coefficient. Those are of the holes alone, and count the undoped crystal's own among them.", "The values without an axis are for grains of all orientations side by side.", "While one sign of carrier conducts, the coefficient depends on how the relaxation time changes with energy, and not on its length. The second set of values has scattering in proportion to the density of states, which in doped crystals missed measurements by more, nearly always falling short, and sometimes had the wrong sign.", "The highest power factor is sought among the dopings of 10¹⁷ to 10²¹ per cm³ that give the coefficient the carriers' own sign, and leave the Fermi level within 0.5 eV of the gap.", "Doping only moves the Fermi level in the static crystal's bands, which is crude at 10²¹ per cm³. Phonon drag and polarons are left out, and whether the crystal can be so doped or so heated isn't calculated.", "The remaining notes are on the crystal's structure and ground state.", "r²SCAN puts Cu's and Ag's filled d levels too high, so such a compound's gap is typically 0.8 to 1.5 eV too narrow, and can close."], "caution": "Some of these results are doubtful; see the notes after them.", "structure": {"origin_choice": 2, "cell": {"a": 6.934, "c": 18.055}, "sites": [["Ag", "8e", 0, 0.25, 0.1095], ["Ag", "16f", 0.2067, 0, 0], ["Si", "4a", 0, 0.75, 0.125], ["S", "4b", 0, 0.25, 0.375], ["O", "16h", 0, 0.0543, 0.8237], ["O", "16h", 0, 0.0749, 0.4224]], "relaxed_in": "r²SCAN", "starting_structure": "a measured one from the Crystallography Open Database"}, "values": {"net_doping_per_cm3": [1e+18, 1e+19, 1e+20, 1e+21], "seebeck_coefficient_microvolt_per_K": {"300 K": [516, 320, 142, 29], "600 K": [605, 408, 216, 54], "900 K": [332, 450, 260, 82]}, "seebeck_coefficient_with_scattering_by_density_of_states_microvolt_per_K": {"300 K": [467, 272, 100, -6], "600 K": [550, 354, 164, 3], "900 K": [12, 388, 206, 26]}, "seebeck_coefficient_by_axis_microvolt_per_K": {"a": {"300 K": [515, 319, 140, 28], "600 K": [602, 405, 213, 49], "900 K": [367, 446, 255, 74]}, "c": {"300 K": [519, 323, 145, 33], "600 K": [610, 413, 222, 62], "900 K": [266, 458, 270, 98]}}, "conductivity_over_relaxation_time_1e18_per_ohm_m_s": {"300 K": [0.022, 0.22, 2.1, 15], "600 K": [0.02, 0.2, 1.9, 13], "900 K": [0.023, 0.16, 1.5, 10]}, "conductivity_over_relaxation_time_by_axis_1e18_per_ohm_m_s": {"a": {"300 K": [0.023, 0.23, 2.2, 15], "600 K": [0.02, 0.2, 1.9, 12], "900 K": [0.022, 0.16, 1.5, 9.9]}, "c": {"300 K": [0.02, 0.2, 2.0, 15], "600 K": [0.018, 0.18, 1.8, 13], "900 K": [0.024, 0.15, 1.5, 11]}}, "undoped_seebeck_coefficient_microvolt_per_K": {"600 K": -314, "900 K": -274}, "undoped_seebeck_coefficient_with_scattering_by_density_of_states_microvolt_per_K": {"600 K": -611, "900 K": -457}, "undoped_seebeck_coefficient_by_axis_microvolt_per_K": {"a": {"600 K": -239, "900 K": -226}, "c": {"600 K": -432, "900 K": -347}}, "undoped_conductivity_over_relaxation_time_1e18_per_ohm_m_s": {"600 K": 0.00064, "900 K": 0.021}, "undoped_conductivity_over_relaxation_time_by_axis_1e18_per_ohm_m_s": {"a": {"600 K": 0.00059, "900 K": 0.019}, "c": {"600 K": 0.00075, "900 K": 0.025}}, "undoped_carriers_of_each_sign_per_cm3": {"600 K": 1e+16, "900 K": 3.7e+17}, "fermi_level_below_the_valence_band_top_eV": {"300 K": [-0.09, -0.03, 0.05, 0.25], "600 K": [-0.24, -0.12, 0.01, 0.23], "900 K": [-0.41, -0.24, -0.05, 0.19]}, "conductivity_mass_in_electron_masses": {"300 K": [1.3, 1.3, 1.3, 1.9], "600 K": [1.4, 1.4, 1.5, 2.2], "900 K": [1.8, 1.8, 1.9, 2.8]}, "seebeck_mass_in_electron_masses": {"300 K": [1.2, 1.2, 1.2, 0.98], "600 K": [1.2, 1.2, 1.2, 0.9], "900 K": [1.2, 1.2, 1.1, 0.96]}, "highest_power_factor_over_relaxation_time_1e10_W_per_m_K2_s": {"300 K": 4.3, "600 K": 9.5, "900 K": 12}, "doping_at_that_power_factor_per_cm3": {"300 K": 1e+20, "600 K": 2e+20, "900 K": 3e+20}, "seebeck_coefficient_at_that_power_factor_microvolt_per_K": {"300 K": 136, "600 K": 163, "900 K": 179}, "gap_of_these_bands_eV": 0.9}, "ground_state": {"method": "r²SCAN", "program": "dft", "energy_above_hull_meV_per_atom": 0, "magnetic_order": "none"}, "notes_on_the_results": {"notes": ["The bands are r²SCAN's, corrected by a fit to HSE06's own levels at 33 k-points. Near the edges the fit misses a point that is left out of it by about 1 meV, on average.", "The bands have a gap of 0.90 eV, against a gap of 0.09 eV in r²SCAN with spin–orbit coupling. HSE06 was made self-consistent on a thin k-mesh, which can widen a narrow gap by about 0.05 eV.", "Within 0.3 eV of their top, the valence bands have maxima at Γ (one valley).", "The sums count the calculated bands' states within 1.2 eV of the band edges, with BoltzTraP2's limit on the Fermi function's argument (fd._FD_XMAX) set to 60. For the second set, our script finds the mean squared velocity at each energy in bins of 0.005 meV, on up to eight randomly shifted k-meshes.", "BoltzTraP2 interpolated the bands from 204 k-points that symmetry leaves distinct, and misses further points near the edges by about 1 meV. The crystal's lattice planes lie up to 9.0 Å apart, so each k-point near a band edge was put on a line of 16 across the zone, at right angles to those planes. As a check, the sums were repeated with lines of half as many, and with a Fourier series that is smoother from one line to the next, each time with other random shifts. That changes the given tables of Seebeck coefficients and conductivities by 5% or less, with a coefficient's size taken as at least 86 μV/K and at most 500.", "The undoped crystal's own electrons and holes change the coefficient by 10 μV/K or more up to 10¹⁸ per cm³ at 900 K, and the second set's often at heavier doping and lower temperature too. Those values hang on the gap, and on giving electrons and holes the same relaxation time.", "The undoped values hang on the gap, and the coefficient above all on the assumption that electrons and holes have the same relaxation time. At 600 K they hold only for a perfect crystal, since a real one's defects can outnumber so few carriers. At 300 K so few carriers cross the gap that they aren't given."]}, "run_times": {"this_property": ["r²SCAN+SOC single point with band energies, 8 runs (32 atoms, 147 k-points): from 47 s (bands at 3 k-points) to 4.2 min (bands at 41 k-points) on 16 vCPUs, summing to 15 min.", "Gaussian-process model of a hybrid's correction to the bands, 3 runs: 1 s each on 4 vCPUs (AMD EPYC), summing to 3 s.", "HSE06+SOC single point with band energies, 5 runs (32 atoms, 9 k-points, bands at 6 k-points, light settings): 1.8 to 3.0 min each on 32 vCPUs (AMD EPYC), summing to 13 min.", "BoltzTraP2, band interpolation and Boltzmann transport, 3 runs (32 atoms, 8 bands): from 4 s to 8 s (both of those: 204 irreducible k-points) on 4 vCPUs (AMD EPYC), summing to 19 s.", "BoltzTraP2, band interpolation and search for valleys (32 atoms, 8 bands, 44 irreducible k-points): 2 s on 4 vCPUs (AMD EPYC).", "Together these used 11 vCPU-hours."]}}